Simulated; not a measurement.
{"formula": "Ca2ZnGe2O7", "space_group": "P-42_1m", "property": "spin–orbit splittings at the band edges", "method": {"name": "r²SCAN with spin–orbit coupling", "program": "dft", "known_error": "In our tests on 11 semiconductors with no atom heavier than tellurium, r²SCAN's split-off energies were typically 5% under the measured ones (in Carrier and Wei, arXiv:cond-mat/0403409), while its gaps are usually too narrow, and its spin splittings have had only one test against measurement (Sakano et al., arXiv:1205.3005)."}, "notes": ["The bands, and so the gap, were made self-consistent with spin–orbit coupling, with no atom moved.", "The remaining notes are on the crystal's structure and ground state.", "The gap in r²SCAN is typically 20 to 30% too narrow, by our tests."], "structure": {"cell": {"a": 7.958, "c": 5.156}, "sites": [["Ca", "4e", 0.1661, 0.6661, 0.4918], ["Zn", "2a", 0, 0, 0], ["Ge", "4e", 0.355, 0.855, 0.0568], ["O", "2c", 0, 0.5, 0.7983], ["O", "4e", 0.3604, 0.8604, 0.7234], ["O", "8f", 0.0863, 0.1732, 0.7747]], "relaxed_in": "r²SCAN", "starting_structure": "a measured one from the Crystallography Open Database"}, "values": {"r²SCAN_gap_without_the_coupling_eV": 3.68, "r²SCAN_gap_with_the_coupling_eV": 3.68, "valence_top_at": "Γ", "conduction_bottom_at": "Γ", "valence_spin_splitting_meV": 0, "valence_spin_splitting_coefficient_α_eV_Å": "under 0.05", "conduction_spin_splitting_meV": 0, "conduction_spin_splitting_coefficient_α_eV_Å": "under 0.05"}, "ground_state": {"method": "r²SCAN", "program": "dft", "energy_above_hull_meV_per_atom": 29, "magnetic_order": "none"}, "notes_on_the_results": {"notes": ["Without the coupling, neither edge is a threefold level that lies clear of the other bands, so no split-off energy is given.", "Spins at the valence edge: the band's two branches lie within 1 meV of each other. Near Γ they have no splitting that is linear in k, or one with a coefficient under 0.05 eV Å.", "Spins at the conduction edge: the band's two branches lie within 1 meV of each other. Near Γ they have no splitting that is linear in k, or one with a coefficient under 0.05 eV Å."]}, "run_times": {"this_property": ["r²SCAN+SOC single point with band energies (24 atoms, 24 k-points, with a search for the band edges): 7.2 min on 16 vCPUs (AMD EPYC)."]}}